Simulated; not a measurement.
{"series": "F on Se's site in different crystals", "what_changes": "the host, in order of its band gap", "about": "These values are gathered from the members' own records, and the series may have further members that aren't given here. A pair of members is compared in the methods that have both. The methods disagree on it if two put it in opposite orders, each by more than any stated margin, and it's otherwise too close to tell if one is within that margin. Signs are counted likewise. A percentage is null where the mean size is within the margin. Agreement between methods doesn't show that they're right.", "quantities": [{"quantity": "the donor level, at which it stops being positive, in eV below the conduction-band bottom", "methods_and_checks": ["Each member is one guest atom in a supercell at one k-point, corrected for the cell's size, and usually by a larger cell in r²SCAN, which in narrow gaps has four. With VASP its structures were searched for in PBEsol and relaxed in r²SCAN, with rVV10 where that is named. The hybrids HSE06 and DD-RSH-CAM, in our DFT code, start mainly from those and from each other's, and r²SCAN's levels are set against HSE06's band edges, so the three aren't independent. Spin–orbit coupling is left out. Where an element has several sites, members may be on different ones. A value that isn't settled is left out, and the members' own records have further doubts. On 104 measured levels r²SCAN was 14% of the gap off on average, which passed our mark. It missed on 3d metals on a site and in Ge. On 105 measured levels HSE06 was 13% of the gap off on average, which passed our mark. It missed on 3d metals on a site, on interstitials and in Ge. On 98 measured levels DD-RSH-CAM was 16% of the gap off on average, which passed our mark. It missed on 3d metals on a site, on interstitials, in Ge, on single acceptors, on interstitial hydrogen and on 3d metals. The tests of the method as it's run here weren't blind: the calculation, and our rules for which values count, were refined after results on those cases had been seen, though nothing was fitted to them. In earlier blind tests against measurement, all three passed our mark on hydrogen and missed it on single donors, and r²SCAN passed it on 3d metals and missed it on single acceptors. A level in the gap is never negative, so the tally of signs says nothing here."], "members": [{"member": "PbSe (Fm-3m)", "note": "A hydrogen-like model gives it in each method.", "r²SCAN+rVV10": 0.0, "HSE06": 0.0, "DD-RSH-CAM": 0.0}, {"member": "Bi2Se3 (R-3m)", "note": "A hydrogen-like model gives it in each method.", "r²SCAN+rVV10": 0.0, "HSE06": 0.0, "DD-RSH-CAM": 0.0}, {"member": "As2Se3 (C2/m)", "note": "It is (+1/−1) in each method.", "r²SCAN+rVV10": 0.46, "HSE06": 0.44, "DD-RSH-CAM": 0.35}, {"member": "InSe (R3m)", "note": "It is (+1/−1) in each method.", "r²SCAN+rVV10": 0.31, "HSE06": 0.23, "DD-RSH-CAM": 0.44}, {"member": "MoSe2 (P6_3/mmc)", "r²SCAN+rVV10": 0.56, "HSE06": 0.76, "DD-RSH-CAM": 0.77}, {"member": "GeSe (Pnma)", "note": "It is (+1/−1) in each method.", "r²SCAN+rVV10": 0.53, "HSE06": 0.44, "DD-RSH-CAM": 0.41}, {"member": "CdSe (P6_3mc)", "note": "A hydrogen-like model gives it in each method.", "r²SCAN+rVV10": 0.02, "HSE06": 0.02, "DD-RSH-CAM": 0.02}, {"member": "Ge4Se3S (P-1)", "note": "It is (+1/−1) in each method.", "r²SCAN+rVV10": 0.62, "HSE06": 0.5, "DD-RSH-CAM": 0.47}, {"member": "Sb2Se3 (Pnma)", "note": "It is (+1/−1) in each method.", "r²SCAN+rVV10": 0.36, "HSE06": 0.25, "DD-RSH-CAM": 0.26}, {"member": "WSe2 (P6_3/mmc)", "r²SCAN+rVV10": 0.6, "HSE06": 0.74, "DD-RSH-CAM": 0.74}, {"member": "Ge4SeS3 (P-1)", "note": "It is (+1/−1) in each method.", "r²SCAN+rVV10": 0.67, "HSE06": 0.58, "DD-RSH-CAM": 0.56}, {"member": "As2Se3 (P2_1/c)", "r²SCAN+rVV10": 1.11, "HSE06": 1.07, "DD-RSH-CAM": 1.11}, {"member": "GeSe2 (I-42d)", "note": "It isn't settled in r²SCAN+rVV10.", "HSE06": 1.44, "DD-RSH-CAM": 1.66}, {"member": "GeAsSe (Pnna)", "r²SCAN+rVV10": 1.1, "HSE06": 1.07, "DD-RSH-CAM": 1.18}, {"member": "ZnSe (F-43m)", "note": "It is (+1/−1) in each method.", "r²SCAN": 0.44, "HSE06": 0.33, "DD-RSH-CAM": 0.69}, {"member": "MgZn7Se8 (F-43m)", "note": "It is (+1/−1) in each method.", "r²SCAN": 0.42, "HSE06": 0.32, "DD-RSH-CAM": 0.68}, {"member": "MgZn3Se4 (P-43m)", "note": "It is (+1/−1) in each method.", "r²SCAN": 0.43, "HSE06": 0.33, "DD-RSH-CAM": 0.69}, {"member": "Zn4SeS3 (P-43m)", "note": "It is (+1/−1) in each method.", "r²SCAN": 0.7, "HSE06": 0.6, "DD-RSH-CAM": 0.88}, {"member": "MgZnSe2 (P-4m2)", "note": "It is (+1/−1) in each method.", "r²SCAN+rVV10": 0.55, "HSE06": 0.42, "DD-RSH-CAM": 0.79}], "agreement": {"margin": 0.05, "all methods": {"on_each_member's_sign": {"agree": 16, "disagree": 0, "too_close_to_tell": 3}, "on_each_pair's_order": {"agree": 129, "disagree": 20, "too_close_to_tell": 22}}, "DD-RSH-CAM against HSE06": {"on_each_member's_sign": {"agree": 16, "disagree": 0, "too_close_to_tell": 3}, "on_each_pair's_order": {"agree": 135, "disagree": 17, "too_close_to_tell": 19}, "mean_difference": 0.114, "mean_absolute_difference_as_percent_of_the_mean_size": 26.2, "mean_absolute_difference_in_changes_between_members_as_percent_of_their_mean_size": 42.0}, "r²SCAN+rVV10 against HSE06": {"on_each_member's_sign": {"agree": 11, "disagree": 0, "too_close_to_tell": 3}, "on_each_pair's_order": {"agree": 74, "disagree": 3, "too_close_to_tell": 14}, "mean_difference": 0.0264, "mean_absolute_difference_as_percent_of_the_mean_size": 16.1, "mean_absolute_difference_in_changes_between_members_as_percent_of_their_mean_size": 24.9}, "r²SCAN against HSE06": {"on_each_member's_sign": {"agree": 4, "disagree": 0}, "on_each_pair's_order": {"agree": 3, "disagree": 0, "too_close_to_tell": 3}, "mean_difference": 0.102, "mean_absolute_difference_as_percent_of_the_mean_size": 25.9, "mean_absolute_difference_in_changes_between_members_as_percent_of_their_mean_size": 3.6}}}, {"quantity": "the acceptor level, at which it turns negative, in eV above the valence-band top", "methods_and_checks": ["Each member is one guest atom in a supercell at one k-point, corrected for the cell's size, and usually by a larger cell in r²SCAN, which in narrow gaps has four. With VASP its structures were searched for in PBEsol and relaxed in r²SCAN, with rVV10 where that is named. The hybrids HSE06 and DD-RSH-CAM, in our DFT code, start mainly from those and from each other's, and r²SCAN's levels are set against HSE06's band edges, so the three aren't independent. Spin–orbit coupling is left out. Where an element has several sites, members may be on different ones. A value that isn't settled is left out, and the members' own records have further doubts. On 104 measured levels r²SCAN was 14% of the gap off on average, which passed our mark. It missed on 3d metals on a site and in Ge. On 105 measured levels HSE06 was 13% of the gap off on average, which passed our mark. It missed on 3d metals on a site, on interstitials and in Ge. On 98 measured levels DD-RSH-CAM was 16% of the gap off on average, which passed our mark. It missed on 3d metals on a site, on interstitials, in Ge, on single acceptors, on interstitial hydrogen and on 3d metals. The tests of the method as it's run here weren't blind: the calculation, and our rules for which values count, were refined after results on those cases had been seen, though nothing was fitted to them. In earlier blind tests against measurement, all three passed our mark on hydrogen and missed it on single donors, and r²SCAN passed it on 3d metals and missed it on single acceptors. A level in the gap is never negative, so the tally of signs says nothing here."], "members": [{"member": "PbSe (Fm-3m)", "note": "None is counted, though there may be one, in each method."}, {"member": "Bi2Se3 (R-3m)", "note": "None is counted, though there may be one, in each method."}, {"member": "As2Se3 (C2/m)", "note": "It is (+1/−1) in each method.", "r²SCAN+rVV10": 0.6, "HSE06": 0.58, "DD-RSH-CAM": 0.59}, {"member": "InSe (R3m)", "note": "It is (+1/−1) in each method.", "r²SCAN+rVV10": 0.84, "HSE06": 0.91, "DD-RSH-CAM": 1.01}, {"member": "MoSe2 (P6_3/mmc)", "r²SCAN+rVV10": 1.37, "HSE06": 1.35, "DD-RSH-CAM": 1.35}, {"member": "GeSe (Pnma)", "note": "It is (+1/−1) in each method.", "r²SCAN+rVV10": 0.82, "HSE06": 0.93, "DD-RSH-CAM": 0.9}, {"member": "CdSe (P6_3mc)", "note": "None was found in each method."}, {"member": "Ge4Se3S (P-1)", "note": "It is (+1/−1) in each method.", "r²SCAN+rVV10": 0.84, "HSE06": 0.96, "DD-RSH-CAM": 0.94}, {"member": "Sb2Se3 (Pnma)", "note": "It is (+1/−1) in each method.", "r²SCAN+rVV10": 1.05, "HSE06": 1.19, "DD-RSH-CAM": 1.11}, {"member": "WSe2 (P6_3/mmc)", "r²SCAN+rVV10": 1.32, "HSE06": 1.35, "DD-RSH-CAM": 1.33}, {"member": "Ge4SeS3 (P-1)", "note": "It is (+1/−1) in each method.", "r²SCAN+rVV10": 0.95, "HSE06": 1.06, "DD-RSH-CAM": 1.02}, {"member": "As2Se3 (P2_1/c)", "r²SCAN+rVV10": 1.13, "HSE06": 1.22, "DD-RSH-CAM": 1.28}, {"member": "GeSe2 (I-42d)", "note": "It rests on a trapped carrier's orbital in r²SCAN+rVV10.", "r²SCAN+rVV10": 1.21, "HSE06": 1.23, "DD-RSH-CAM": 1.47}, {"member": "GeAsSe (Pnna)", "r²SCAN+rVV10": 1.21, "HSE06": 1.34, "DD-RSH-CAM": 1.42}, {"member": "ZnSe (F-43m)", "note": "It is (+1/−1) in each method.", "r²SCAN": 1.98, "HSE06": 2.09, "DD-RSH-CAM": 2.39}, {"member": "MgZn7Se8 (F-43m)", "note": "It is (+1/−1) in each method.", "r²SCAN": 2.08, "HSE06": 2.18, "DD-RSH-CAM": 2.52}, {"member": "MgZn3Se4 (P-43m)", "note": "It is (+1/−1) in each method.", "r²SCAN": 2.21, "HSE06": 2.31, "DD-RSH-CAM": 2.68}, {"member": "Zn4SeS3 (P-43m)", "note": "It is (+1/−1) in each method.", "r²SCAN": 2.33, "HSE06": 2.43, "DD-RSH-CAM": 2.83}, {"member": "MgZnSe2 (P-4m2)", "note": "It is (+1/−1) in each method.", "r²SCAN+rVV10": 2.4, "HSE06": 2.52, "DD-RSH-CAM": 2.96}], "agreement": {"margin": 0.05, "all methods": {"on_each_member's_sign": {"agree": 16, "disagree": 0}, "on_each_pair's_order": {"agree": 106, "disagree": 4, "too_close_to_tell": 10}}, "DD-RSH-CAM against HSE06": {"on_each_member's_sign": {"agree": 16, "disagree": 0}, "on_each_pair's_order": {"agree": 106, "disagree": 2, "too_close_to_tell": 12}, "mean_difference": 0.134, "mean_absolute_difference_as_percent_of_the_mean_size": 10.7, "mean_absolute_difference_in_changes_between_members_as_percent_of_their_mean_size": 29.8}, "r²SCAN+rVV10 against HSE06": {"on_each_member's_sign": {"agree": 12, "disagree": 0}, "on_each_pair's_order": {"agree": 56, "disagree": 0, "too_close_to_tell": 10}, "mean_difference": -0.075, "mean_absolute_difference_as_percent_of_the_mean_size": 6.7, "mean_absolute_difference_in_changes_between_members_as_percent_of_their_mean_size": 14.3}, "r²SCAN against HSE06": {"on_each_member's_sign": {"agree": 4, "disagree": 0}, "on_each_pair's_order": {"agree": 6, "disagree": 0}, "mean_difference": -0.103, "mean_absolute_difference_as_percent_of_the_mean_size": 4.6, "mean_absolute_difference_in_changes_between_members_as_percent_of_their_mean_size": 2.6}}}, {"quantity": "formation energy from the elements at 0 K, with the Fermi level in mid-gap, in eV", "methods_and_checks": ["The guest comes from its element at 0 K, and any atom that it replaces returns to its own, so no compound limits their chemical potentials. The Fermi level is in the middle of HSE06's gap, and each method has its own lowest charge there. The elements have r²SCAN's structures and magnetic orders in each method, but for weak moments and moves worth under 0.05 eV, and any change that r²SCAN found in a larger supercell is added in each. Unless it's noted otherwise, the r²SCAN and rev-vdW-DF2 values are VASP's, shifted by our DFT code's difference from it on single points in r²SCAN. The HSE06 value comes from the same code and supercells as its levels, with no dispersion forces. The rev-vdW-DF2 value comes from single points in VASP on r²SCAN's structures and spins, at each charge within 0.5 eV of the lowest in r²SCAN. HSE06's and rev-vdW-DF2's formation energies haven't been checked against measurements."], "members": [{"member": "PbSe (Fm-3m)", "r²SCAN+rVV10": -1.88, "HSE06": -1.9, "rev-vdW-DF2": -1.87}, {"member": "Bi2Se3 (R-3m)", "r²SCAN+rVV10": -2.23, "HSE06": -2.28, "rev-vdW-DF2": -2.24}, {"member": "As2Se3 (C2/m)", "r²SCAN+rVV10": -2.15, "HSE06": -2.21, "rev-vdW-DF2": -2.02}, {"member": "InSe (R3m)", "r²SCAN+rVV10": -1.38, "HSE06": -1.32, "rev-vdW-DF2": -1.51}, {"member": "MoSe2 (P6_3/mmc)", "note": "The charge in mid-gap is +1 in r²SCAN+rVV10, 0 in HSE06, +1 in rev-vdW-DF2.", "r²SCAN+rVV10": -0.89, "HSE06": -0.51, "rev-vdW-DF2": -0.72}, {"member": "GeSe (Pnma)", "r²SCAN+rVV10": -1.45, "HSE06": -1.49, "rev-vdW-DF2": -1.64}, {"member": "CdSe (P6_3mc)", "r²SCAN+rVV10": -1.66, "HSE06": -1.68, "rev-vdW-DF2": -1.78}, {"member": "Ge4Se3S (P-1)", "r²SCAN+rVV10": -1.51, "HSE06": -1.54, "rev-vdW-DF2": -1.56}, {"member": "Sb2Se3 (Pnma)", "r²SCAN+rVV10": -2.34, "HSE06": -2.35, "rev-vdW-DF2": -2.26}, {"member": "WSe2 (P6_3/mmc)", "r²SCAN+rVV10": -0.56, "HSE06": -0.17, "rev-vdW-DF2": -0.46}, {"member": "Ge4SeS3 (P-1)", "r²SCAN+rVV10": -1.56, "HSE06": -1.57, "rev-vdW-DF2": -1.69}, {"member": "As2Se3 (P2_1/c)", "note": "The charge in mid-gap is 0 in r²SCAN+rVV10, 0 in HSE06, +1 in rev-vdW-DF2.", "r²SCAN+rVV10": -1.72, "HSE06": -1.67, "rev-vdW-DF2": -1.7}, {"member": "GeSe2 (I-42d)", "r²SCAN+rVV10": -1.75, "HSE06": -1.65}, {"member": "GeAsSe (Pnna)", "r²SCAN+rVV10": -1.4, "HSE06": -1.4, "rev-vdW-DF2": -1.61}, {"member": "ZnSe (F-43m)", "r²SCAN": -1.11, "HSE06": -1.15, "rev-vdW-DF2": -1.16}, {"member": "MgZn7Se8 (F-43m)", "r²SCAN": -1.82, "HSE06": -1.85, "rev-vdW-DF2": -1.86}, {"member": "MgZn3Se4 (P-43m)", "r²SCAN": -1.83, "HSE06": -1.85, "rev-vdW-DF2": -1.9}, {"member": "Zn4SeS3 (P-43m)", "r²SCAN": -1.16, "HSE06": -1.21, "rev-vdW-DF2": -1.25}, {"member": "MgZnSe2 (P-4m2)", "r²SCAN+rVV10": -2.32, "HSE06": -2.4, "rev-vdW-DF2": -2.46}], "agreement": {"margin": 0.1, "all methods": {"on_each_member's_sign": {"agree": 19, "disagree": 0}, "on_each_pair's_order": {"agree": 140, "disagree": 0, "too_close_to_tell": 27}}, "rev-vdW-DF2 against HSE06": {"on_each_member's_sign": {"agree": 18, "disagree": 0}, "on_each_pair's_order": {"agree": 131, "disagree": 0, "too_close_to_tell": 22}, "mean_difference": -0.0633, "mean_absolute_difference_as_percent_of_the_mean_size": 6.4, "mean_absolute_difference_in_changes_between_members_as_percent_of_their_mean_size": 20.5}, "r²SCAN+rVV10 against HSE06": {"on_each_member's_sign": {"agree": 15, "disagree": 0}, "on_each_pair's_order": {"agree": 89, "disagree": 0, "too_close_to_tell": 16}, "mean_difference": -0.044, "mean_absolute_difference_as_percent_of_the_mean_size": 5.4, "mean_absolute_difference_in_changes_between_members_as_percent_of_their_mean_size": 20.3}, "r²SCAN against HSE06": {"on_each_member's_sign": {"agree": 4, "disagree": 0}, "on_each_pair's_order": {"agree": 4, "disagree": 0, "too_close_to_tell": 2}, "mean_difference": 0.035, "mean_absolute_difference_as_percent_of_the_mean_size": 2.3, "mean_absolute_difference_in_changes_between_members_as_percent_of_their_mean_size": 3.6}}}]}